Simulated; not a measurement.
{"formula": "CrNi4", "space_group": "I4/m", "property": "relaxed structure and formation energy", "method": {"name": "r²SCAN", "program": "dft", "known_error": "On magnetic metals in our tests, it missed measured formation enthalpies by 0.08 eV per atom and volumes by 2% on average. Its competing phases and elements may have used one too. Put on one zero, their energies agreed within 0.13 meV per atom in nine of ten, but about one magnetic run in fifty ended in another state."}, "notes": ["A learned potential took the relaxation's first steps, and DFT finished it. No distortion of lower symmetry was looked for, except any that an order of spins or orbitals brings, so the crystal may be unstable against one.", "The hull is built from a list of measured and predicted phases of these elements, in the same method. Most of those were relaxed by a learned potential and then loosely by DFT, which in a few left the potential's cell as it was.", "In our tests the cohesive energies of 22 transition metals missed by 0.4 eV per atom on average, and a compound carries its elements' errors in proportion.", "The states at the Fermi level are averaged over about 0.1 eV.", "The formation energy is relative to antiferromagnetic bcc Cr and ferromagnetic fcc Ni.", "Our list of phases has no other structure of this formula, so none was compared.", "r²SCAN puts the magnetic metals Cr, Fe and Co too low in energy beside many of their compounds, so one that has been made can seem unstable, most of all where that element is among its competing phases. In our tests, the formation energies of CoSb, Co₂P, Zr₂Co, HfCo₂, FeGe, FeSi and Cr₃Si lay about 0.1 to 0.2 eV per atom above measured ones, but those of Pt's alloys with Cr or Fe (CrPt₃, FePt, FePt₃ and Fe₃Pt) lay about as far below.", "r²SCAN can give a metal moments that are too large, or that the real one lacks, and can choose the wrong order."], "structure": {"cell": {"a": 5.565, "c": 3.491}, "sites": [["Cr", "2a", 0, 0, 0], ["Ni", "8h", 0.1982, 0.4007, 0]], "relaxed_in": "r²SCAN", "before_relaxation": {"source": "a calculated one, made by putting other elements into a structure from the Materials Project or the Crystallography Open Database and relaxing it with the learned potential PET-OMat", "space_group": "I4/m", "cell": {"a": 5.578, "c": 3.47}, "sites": [["Cr", "2a", 0, 0, 0], ["Ni", "8h", 0.2028, 0.3985, 0]]}}, "values": {"formation_energy_eV_per_atom": 0.045, "energy_above_hull_meV_per_atom": 45, "cohesive_energy_eV_per_atom": 4.37, "band_gap_eV": 0.0, "states_at_fermi_level_per_eV_per_atom": 1.38, "unenhanced_sommerfeld_coefficient_mJ_per_K2_per_mol_of_atoms": 3.26, "density_g_per_cm3": 8.81, "volume_Å3_per_atom": 10.81, "magnetic_order": "antiferromagnetic", "kind_of_order_is_decided_in_this_method": true, "net_moment_μB_per_formula_unit": 0.0, "dimensions_of_bonding": 3, "is_polar": false, "nearest_neighbours_Å": {"Ni–Ni": 2.47, "Cr–Ni": 2.48}, "neighbours": {"Cr": "12 Ni (8 at 2.48 and 4 at 2.49 Å) [cuboctahedron]", "Ni": "9 Ni (5 at 2.47, 2 at 2.49 and 2 at 2.50 Å) and 3 Cr (2 at 2.48 and 1 at 2.49 Å) [cuboctahedron]"}, "shortest_distances_of_other_pairs_Å": {"Cr–Cr": 3.49}, "lowest_mixture_of_other_formulas": [{"formula": "Ni", "share_of_atoms": 0.8}, {"formula": "Cr", "share_of_atoms": 0.2}], "energy_above_that_mixture_meV_per_atom": 45}, "notes_on_the_results": {"notes": ["The relaxed crystal is itself among the listed phases, one built by analogy with a form of WNi₄."]}, "run_times": {"relaxation_and_ground_state": ["The learned potential PET-OMat, first guess at the structure, which DFT may not use (5 atoms): 8 s on 4 vCPUs (AMD EPYC).", "r²SCAN single point, 7 runs: from 8 s (5 atoms, 160 k-points, spin-polarised) to 30 s (5 atoms, 2,048 k-points, spin-polarised) on 4 vCPUs (AMD EPYC), summing to 1.8 min.", "r²SCAN single point, 7 runs (spin-polarised): from 7 s (10 atoms, 432 k-points, light settings) to 54 s (20 atoms, 384 k-points, light settings) on 16 vCPUs, summing to 2.5 min.", "r²SCAN relaxation, 2 runs (spin-polarised): 14 s (5 atoms, 768 k-points, 6 steps) and 18 s (10 atoms, 800 k-points, 5 steps) on 16 vCPUs (AMD EPYC).", "r²SCAN single point with band energies (10 atoms, 800 k-points, bands at 280 k-points, spin-polarised): 23 s on 16 vCPUs (AMD EPYC).", "Together these used 62 vCPU-minutes."]}}